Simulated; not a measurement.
{"film": "amorphous In–Ga–Zn oxide (In:Ga:Zn = 1:3:6)", "defect": "one added H", "method": "Plane-wave PAW DFT in VASP 6.6.1, with the potentials In_d, Ga_d_GW, Zn, O and H, at 450 eV, in a periodic amorphous cell of about 72 metal atoms, made self-consistent at the one k-point (¼, ¼, ¼). Each run begins with a rough one in PBEsol, which in a charged cell gives a BRMIX warning, as it starts from neutral atoms. Every run is a single point at a structure that r²SCAN relaxed in our DFT code, in a cell that a learned potential had quenched. A defect's structure is a minimum from a search about one site. It needn't be the lowest there, nor its charge the stable one. The cell has one defect for about 100 O, and a uniform background cancels any charge. Its O are matched to the perfect film's by the least movement, which also names any vacant site, and a distance from the defect is from the nearest of that site and its H. r²SCAN and LAK are meta-GGAs, and HSE06 is a screened hybrid. A quadrupole coupling, as NMR sees it, is C_Q = eQV_zz/h, where V_zz is the largest principal value in size of the electric field gradient at the nucleus, with the atoms at rest and no spin. η is that tensor's asymmetry, from 0 to 1, and near 1 the sign of C_Q means little. Q is 2.85783 for ²H, −25.58 for ¹⁷O, 772 for ¹¹⁵In, 107 for ⁷¹Ga and 122 for ⁶⁷Zn, in mb (Pyykkö, Mol. Phys. 116, 1328, 2018), the last good to 8%. The cores are frozen, so their polarisation is left out. The atoms described are any H, any hydroxyl's O, the nearest metal to any H on metal and, where electrons are trapped, the nearby metal or pair of metals whose spheres gain most s electrons in r²SCAN. Beside an H, those must also match the metals that hold the electrons in our DFT code. If that leaves no O or no metal, the most changed one is added, which is that within 4 Å whose 1s level the defect moves most, up or down. In, Ga and Zn count as bonded to O within 2.65, 2.35 and 2.5 Å, and to H within 2.45, 2.2 and 2.25, and H to O within 1.3.", "film's_making": "The film is modelled by 8 cubic, periodic and stoichiometric cells of 154 atoms, with no surface and no hydrogen of their own. A learned potential cooled each from a melt, at 10 K/ps from 1,900 to 700 K, at no pressure. r²SCAN relaxed the cells to zero pressure, though a cube keeps a shear stress of about 1 GPa, and aged them: it put a vacancy (neutral, and +2) or a proton at each O, or a hydride beside each metal atom, relaxed, undid that and relaxed again, and kept any form that was over 0.04 eV lower with no O–O or metal–metal bond. A wider search can still find lower ones. A sputtered or ALD film isn't made so, and its structure may differ.", "known_errors": "Against PySCF's r²SCAN with all electrons in 11 small molecules, the gradients at In, Ga and Zn were on average 10 to 12% too small with the usual potentials, and 2 to 4% with semicore ones, which free the next s and p shells. With either they were about 4% too small at O, and 3% too large at H. In four cells of amorphous InGaZnO₄, semicore potentials raised In's by 10%, Ga's by 9% and Zn's by 4%. No value here is corrected for that. In five defects' cells with the usual potentials, a cutoff of 600 eV or four k-points moved an element's in r²SCAN by under 1% on average. No larger cell was tried, and no second code has repeated a film.", "lab_check": "Against seven measured couplings of Zn, Ga and O in crystalline oxides and hydroxides, r²SCAN's median miss was 20%, which misses our bar of 15%, LAK's 20% and HSE06's 18%. r²SCAN's were 20 to 26% too small at three Ga, 43% at the one Zn, and up to 17% too large at three O. With semicore potentials, which we tried afterwards, its median miss was 18%. We found none at In or H, or in a film.", "series": "Quadrupole couplings: added H atoms in amorphous In–Ga–Zn oxide (In:Ga:Zn = 1:3:6)", "cell": {"name": "cell 4, site 108", "atoms_with_no_defect": "In7 Ga21 Zn42 O84", "side_Å": 12.47, "film's_density_g/cm³": 5.44}, "charge": "−1", "hydrogen_is": "a hydroxyl", "atoms_within_4_Å_of_the_defect_or_described_below,_by_their_numbers_in_this_cell,_xyz_in_Å": "H 154: 0.00 0.00 0.00; O 82: 0.57 0.49 0.63; O 148: -0.51 -1.62 -0.80; Ga 12: 1.84 -0.86 1.01; O 138: 0.77 0.79 -1.99; Zn 44: -2.22 -0.73 -0.33; Zn 43: 1.22 2.15 -0.52; Zn 35: -0.35 1.76 1.86; Zn 60: 1.09 -1.23 -2.06; O 115: 2.40 -1.65 -0.52; O 108: 0.77 -1.75 2.28; Zn 37: -1.27 -1.48 2.30; O 74: -2.42 0.50 -1.82; Zn 41: -0.92 1.40 -2.63; O 95: -0.02 3.20 0.61; Ga 21: -0.70 -3.29 -0.10; Zn 52: -2.99 0.28 1.89; O 127: 2.98 -0.04 2.14; O 141: -2.09 1.97 2.59; O 140: 0.73 1.71 3.48; O 90: 3.11 2.50 -0.01", "about_this_form": ["The perfect film here is a lower form of the cell, to which the search for this defect led.", "Its H is bonded as at charge +1, and metals nearby trap the two further electrons. Except in Ga-rich films with no In, such forms nearly always lie over their site's form at +1 in HSE06, even with the Fermi level at the conduction edge.", "The film doesn't go back once this defect is undone, so its changes include a lasting rearrangement."], "nuclei": [{"nucleus": "²H of atom 154", "is": "a hydroxyl's H", "neighbours_(and_how_many_O_each_metal_has)": "nearest O at 0.981 and 1.87 Å; its O has Ga at 1.89 Å (4 O), Zn at 1.99 Å (4 O), Zn at 2.12 Å (5 O)", "C_Q_MHz": {"r²SCAN": 0.244, "LAK": 0.242, "HSE06": 0.245}, "η": {"r²SCAN": 0.08, "LAK": 0.08, "HSE06": 0.08}}, {"nucleus": "¹⁷O of atom 82", "is": "a hydroxyl's O", "neighbours_(and_how_many_O_each_metal_has)": "Ga at 1.89 Å (4 O), Zn at 1.99 Å (4 O), Zn at 2.12 Å (5 O); H at 0.981 Å", "from_the_defect_Å": 0.98, "in_the_perfect_film": "Zn at 1.94 Å (4 O), Zn at 1.98 Å (4 O), Zn at 1.99 Å (4 O), Zn at 2.00 Å (4 O)", "moved_from_there_Å": 2.28, "in_the_perfect_film_in_r²SCAN": {"C_Q_MHz": 1.43, "η": 0.98}, "C_Q_MHz": {"r²SCAN": 5.11, "LAK": -5.29, "HSE06": 5.17}, "η": {"r²SCAN": 0.93, "LAK": 0.96, "HSE06": 0.91}}, {"nucleus": "⁶⁷Zn of atom 52", "is": "a metal with a share of the trapped electrons", "neighbours": "O at 1.97, 2.04 and 2.07 Å; nearest metal Zn at 2.50 Å", "from_the_defect_Å": 3.55, "in_the_perfect_film": "O at 1.93, 1.94, 1.95 and 2.07 Å; nearest metal Zn at 2.79 Å", "moved_from_there_Å": 0.43, "s_electrons_gained_in_r²SCAN": 0.06, "in_the_perfect_film_in_r²SCAN": {"C_Q_MHz": 24.5, "η": 0.41}, "C_Q_MHz": {"r²SCAN": 13.6, "LAK": 14.3, "HSE06": 14.7}, "η": {"r²SCAN": 0.8, "LAK": 0.85, "HSE06": 0.87}}, {"nucleus": "⁶⁷Zn of atom 37", "is": "a metal with a share of the trapped electrons", "neighbours": "O at 1.93, 2.05 and 2.06 Å; nearest metal Zn at 2.50 Å", "from_the_defect_Å": 3.02, "in_the_perfect_film": "O at 1.87, 1.98, 1.98 and 2.00 Å; nearest metal Ga at 3.06 Å", "moved_from_there_Å": 0.33, "s_electrons_gained_in_r²SCAN": 0.05, "in_the_perfect_film_in_r²SCAN": {"C_Q_MHz": -16.9, "η": 0.75}, "C_Q_MHz": {"r²SCAN": 13.5, "LAK": 14.1, "HSE06": 14.4}, "η": {"r²SCAN": 0.39, "LAK": 0.36, "HSE06": 0.44}}], "other_atoms_within_4_Å": {"columns": "the atom (and its neighbours), its distance from the defect in Å, C_Q in MHz in the perfect film in r²SCAN, the same here in r²SCAN, LAK and HSE06, and η here in r²SCAN", "rows": ["O 148 (GaZn2, was Ga2Zn2) 1.87 -3.42 4.68 4.38 4.81 0.47", "Ga 12 (4 O) 2.26 32.3 -20.4 -20.6 -21.5 0.87", "O 138 (Zn4) 2.27 1.59 1.78 1.74 1.76 0.15", "Zn 44 (3 O, was 4 O) 2.36 -16.8 10.1 10.0 10.2 0.30", "Zn 43 (5 O, was 4 O) 2.52 27.4 12.6 13.0 13.1 0.14", "Zn 35 (4 O) 2.59 16.0 21.0 21.4 21.5 0.56", "Zn 60 (5 O) 2.64 -20.7 -15.7 -16.1 -16.4 0.91", "O 115 (InGaZn) 2.96 6.30 6.69 6.28 6.89 0.27", "O 108 (Ga2Zn, was InGa2Zn) 2.98 3.02 3.17 3.01 3.29 0.56", "O 74 (GaZn2) 3.07 4.92 5.18 4.74 5.39 0.46", "Zn 41 (4 O) 3.12 14.0 18.4 18.8 18.9 0.22", "O 95 (GaZn2) 3.26 4.96 -4.05 -3.84 -4.21 0.98", "Ga 21 (4 O) 3.37 -6.2 -12.5 -12.6 -13.1 0.85", "O 127 (InGaZn) 3.67 -4.28 4.48 4.11 4.71 0.38", "O 141 (Zn3, was Zn4) 3.87 -1.93 -1.81 -1.78 -1.82 0.28", "O 140 (InGaZn2) 3.95 -3.29 -2.64 -2.59 -2.70 0.87", "O 90 (GaZn3) 3.99 -2.02 -2.20 -2.10 -2.28 0.88"]}, "run_times": ["r²SCAN ground state, with core levels and field gradients, in VASP, 2 runs (154 to 155 atoms): 429 to 457 s each on 16 vCPUs (AMD EPYC, Intel Xeon).", "LAK ground state, with core levels and field gradients, in VASP (155 atoms): 699 s on 16 vCPUs (AMD EPYC).", "HSE06 ground state, with core levels and field gradients, in VASP (155 atoms): 2,749 s on 16 vCPUs (AMD EPYC)."]}